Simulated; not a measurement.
{"formula": "YIrPtGe2", "space_group": "P4/nmm", "property": "plasma frequency and Fermi velocity", "method": {"name": "r²SCAN", "program": "The DFT code and BoltzTraP2 26.3.1", "known_error": "In our tests on 28 metals, its plasma frequencies missed the measured ones by 13% in the median and were mostly too high, most of all in the magnets Fe and FeSn, at 1.7 and 2.6 times the measured."}, "notes": ["BoltzTraP2 interpolated the bands from 720 irreducible k-points. The sums over the Fermi surface are at 300 K, without spin–orbit coupling. The plasma frequency is Drude's, unscreened. All electrons are taken to have one mean free path λ, which isn't calculated. Correlations that make electrons heavier are left out."], "structure": {"origin_choice": 2, "cell": {"a": 4.161, "c": 10.406}, "sites": [["Y", "2c", 0.25, 0.25, 0.2444], ["Ir", "2a", 0.75, 0.25, 0], ["Pt", "2c", 0.25, 0.25, 0.638], ["Ge", "2b", 0.75, 0.25, 0.5], ["Ge", "2c", 0.25, 0.25, 0.8714]], "relaxed_in": "r²SCAN", "starting_structure": "a calculated one from the Open Quantum Materials Database"}, "values": {"plasma_frequency_eV": 4.21, "rms_fermi_velocity_1e5_m_per_s": 5.83, "resistivity_times_mean_free_path_1e-16_ohm_m2": 16.8, "lowest_plasma_frequency_eV": 2.64, "highest_plasma_frequency_eV": 4.8, "resistivity_times_mean_free_path_along_best_axis_1e-16_ohm_m2": 13.1, "resistivity_times_mean_free_path_along_worst_axis_1e-16_ohm_m2": 39.7}, "ground_state": {"method": "r²SCAN", "program": "dft", "energy_above_hull_meV_per_atom": 0, "magnetic_order": "none"}, "notes_on_the_results": {"notes": ["The plasma frequency is 4.80 eV in the ab plane and 2.64 along c, with a root mean square of 4.21. On their own k-mesh, these sums have 0.36 states per eV and atom at the Fermi level.", "The resistivity times λ is 13.1 × 10⁻¹⁶ Ω m² in the ab plane and 39.7 along c, with a harmonic mean of 16.8."]}, "run_times": {"this_property": ["r²SCAN single point with band energies (10 atoms, 256 k-points, bands at 50 k-points): 20 s on 4 vCPUs (AMD EPYC).", "r²SCAN single point with band energies, 6 runs (10 atoms, 256 k-points): from 9 s (bands at 126 k-points) to 20 s (bands at 320 k-points) on 16 vCPUs (AMD EPYC), summing to 1.7 min.", "BoltzTraP2, band interpolation and Boltzmann transport, 4 runs (10 atoms, 4 bands): from 4 s (50 irreducible k-points) to 6 s (720 irreducible k-points) on 4 vCPUs (Intel Xeon), summing to 19 s.", "Together these used 29 vCPU-minutes."]}}